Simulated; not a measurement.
{"formula": "Cs2PtF6", "space_group": "P-3m1", "property": "large polarons", "method": {"name": "r²SCAN, by Fröhlich's model and Feynman's solution of it, from the band masses, the Born charges and the vibrations at Γ", "program": "dft", "known_error": "In our tests on six simple semiconductors and halides, the electrons' coupling lay within 20% of the value that follows from measurements in five (listed by Devreese, arXiv:cond-mat/0004497) and was half of it in CuCl (whose measured phonon we took from memory), and holes, edges of d or f bands and compounds of Pb, Bi or Po weren't tested."}, "notes": ["Spin–orbit coupling is left out. Where an edge is made of the levels of Pt, other than s levels, it can change that carrier's mass severalfold, and the other values change with the mass.", "Masses are in electron masses, at the polar phonons' energy from each band edge, and α is the Fröhlich coupling. The model leaves out short-range forces, which can trap a carrier whatever its α.", "The remaining notes are on the crystal's structure and ground state.", "In our tests on compounds of Rh, Ir, Pd, Pt or Au with oxygen or a halogen, the gap in r²SCAN was typically 30 to 50% narrower than HSE06's, which may itself be too wide.", "With spin–orbit coupling a gap in r²SCAN is usually too narrow, so it needn't be nearer the real one than the gap without."], "values": {"electron_frohlich_coupling": 12.9, "electron_polaron_binding_meV": null, "electron_polaron_mass_m_e": null, "hole_frohlich_coupling": null, "hole_polaron_binding_meV": null, "hole_polaron_mass_m_e": null, "mean_longitudinal_polar_phonon_meV": 21}, "structure": {"cell": {"a": 6.231, "c": 5.009}, "sites": [["Cs", "2d", "1/3", "2/3", 0.2944], ["Pt", "1a", 0, 0, 0], ["F", "6i", 0.1512, 0.8488, 0.7865]], "relaxed_in": "r²SCAN", "starting_structure": "a calculated one from the Materials Project"}, "ground_state": {"method": "r²SCAN", "program": "dft", "energy_above_hull_meV_per_atom": 0, "magnetic_order": "none"}, "notes_on_the_results": {"notes": ["ε∞ is 2.45 and ε₀ is 5.69, and 1/ε∞ − 1/ε₀, as a mean over directions, is 0.232. The longitudinal polar modes that screen most lie between 12 and 73 meV. One mean stands for them only roughly.", "Electrons, at M: the conductivity mass is 3.7, and α uses ⟨√m⟩² = 4.0. Summed over the polar modes, α is 12.94, and with a mean phonon of 20 meV the length √(ħ/2mω) is 6.8 Å. The polaron is bound by 422 meV, and its mass is 2200. By direction and band, the masses run from about 2.2 to 8.5 or more, so one mass stands for them only roughly. The polaron's binding and mass count as no value, since so strongly coupled a carrier may well trap itself and hop, which a large polaron's model doesn't describe.", "Holes, at L: their bands are flat in some direction, so they have no mass, and the model doesn't apply."]}, "run_times": {"this_property": ["r²SCAN DFPT Γ-point phonons, permittivity and Born charges with their ground state (9 atoms, 80 k-points, further k-points of its own for the field's response): 16 s on 16 vCPUs (AMD EPYC).", "r²SCAN single point with band energies, 4 runs (9 atoms, 80 k-points): from 5 s (bands at 11 k-points) to 12 s (bands at 98 k-points) on 4 vCPUs (AMD EPYC), summing to 34 s.", "Together these used 6.5 vCPU-minutes."]}}